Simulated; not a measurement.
{"formula": "LuSeCl", "space_group": "Pmmn", "property": "refractive index and optical absorption", "method": {"name": "r²SCAN+rVV10 by independent particles, moved to HSE06's gap, without excitons, local fields, phonons or spin–orbit coupling", "program": "dft", "known_error": "In our tests on 54 crystals with direct gaps over 1.2 eV, it missed the refractive index measured below the gap by 3% on average, while Abbe numbers were about a quarter too high, and absorption near the edge was often only half the measured."}, "notes": ["Local fields would lower the index and the absorption most for light polarised perpendicular to its layers. In our tests on four layered semiconductors, that index less the one within the layers was 0.2 to 0.6 too high, so a large birefringence may be half the real one, and a small one many times too small or of the wrong sign.", "The onsets share the error of HSE06's gap. In our tests on 150 semiconductors to which it gave 1 to 4 eV, HSE06 missed the measured gap by 0.3 eV on average, and was up to about 1 eV too narrow in ionic ones.", "The remaining notes are on the crystal's structure and ground state.", "The gap in r²SCAN+rVV10 is typically 20 to 30% too narrow, by our tests."], "caution": "Some of these results are doubtful; see the notes after them.", "values": {"refractive_index_at_long_wavelengths": 2.2, "electronic_permittivity": 4.86, "refractive_index_at_589_nm": 2.31, "refractive_index_at_589_nm_by_polarisation": {"along a": 2.28, "along b": 2.47, "along c": 2.16}, "birefringence_at_long_wavelengths": 0.241, "birefringence_at_589_nm": 0.31, "abbe_number": 16, "onset_of_direct_absorption_at_1_per_μm_eV": 4.04, "onset_above_band_gap_eV": 0.97, "onset_of_direct_absorption_at_10_per_μm_eV": 4.13, "direct_absorption_at_589_nm_per_μm": 0, "efficiency_of_an_ideal_solar_cell_0.5_μm_thick_by_direct_absorption_percent": 0.1}, "structure": {"origin_choice": 2, "cell": {"a": 3.914, "b": 5.509, "c": 7.504}, "sites": [["Lu", "2a", 0.25, 0.25, 0.1505], ["Se", "2b", 0.25, 0.75, 0.1169], ["Cl", "2b", 0.25, 0.75, 0.6215]], "relaxed_in": "r²SCAN+rVV10", "starting_structure": "a calculated one, made by putting other elements into a structure from the Materials Project or the Crystallography Open Database and relaxing it with the learned potential PET-OMat"}, "ground_state": {"method": "r²SCAN+rVV10", "program": "dft", "energy_above_hull_meV_per_atom": 7, "magnetic_order": "none"}, "notes_on_the_results": {"notes": ["Every transition is moved up by 0.57 eV, which makes the least direct gap 3.14 eV, as in HSE06. The band gap in HSE06 is 3.06 eV, and without phonons nothing is absorbed between the two.", "The transition across r²SCAN+rVV10's least direct gap, at Γ, is forbidden or nearly so: its Kane energy 2|p|²/m is under 0.01 eV. The first transition at that point whose mean Kane energy is 1 eV or more lies 0.93 eV higher.", "Direct absorption that is under 1 per μm, but can still matter in a thick piece, begins at the least direct gap of 3.14 eV.", "Some polarisation reaches 1 per μm at 4.03 eV, and at 4.19 eV all of them do, a spread of 0.16 eV. By axis, it is first reached at 4.09 eV along a, 4.03 eV along b and 4.19 eV along c.", "Up to 10 eV, the mean ε₂, smoothed by 0.1 eV, has peaks of 7.8 at 4.6 eV and 6.7 at 8.9 eV.", "Sunlight (AM1.5G) offers 1.5 mA/cm² above the band gap of 3.06 eV, of which a film 500 nm thick on a mirror, with no reflection at its front, absorbs 0.0 by direct transitions. With only the radiative loss of a perfect absorber with that gap, a film's efficiency would be 0.1%.", "Spin–orbit coupling, which is left out, narrows the band gap by 0.06 eV, and may move the onsets by as much."]}, "run_times": {"this_property": ["HSE06 single point with band energies (6 atoms, 64 k-points, bands at 1 k-point): 22 s on 16 vCPUs (Intel Xeon).", "r²SCAN+rVV10 single point with independent-particle optics (6 atoms, 96 k-points, 48-point k-mesh for the optics, 88 bands, k·p interpolation between the k-points): 35 s on 4 vCPUs (AMD EPYC).", "r²SCAN+rVV10 single point with independent-particle optics (6 atoms, 96 k-points, 1 k-point for the optics, 24 empty bands): 26 s on 4 vCPUs (Intel Xeon).", "Together these used 9.9 vCPU-minutes."]}}